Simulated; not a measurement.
{"formula": "LaYRhZn", "space_group": "F-43m", "property": "Bader charges", "method": {"name": "r²SCAN, with Bader's analysis of the density", "program": "our DFT code", "known_error": "In our tests on over 100 crystals, our DFT code's and VASP's mean charges of an element differed by 0.01 e in the median, and by about 0.3 e at most, in perchlorates, where our DFT code's match a calculation with all the electrons."}, "notes": ["A Bader charge is not an oxidation state: in a salt it's usually smaller, and in an alloy it also counts how the atoms share the space.", "Our own script averages the atoms' charges, and gives any maximum of the density on a bond between two like atoms of a non-metal or metalloid to those atoms.", "Electrons between the atoms, as in an electride, count as an atom's unless the density has a maximum there."], "structure": {"cell": {"a": 7.151}, "sites": [["La", "4a", 0, 0, 0], ["Y", "4b", 0.5, 0.5, 0.5], ["Rh", "4c", 0.25, 0.25, 0.25], ["Zn", "4d", 0.75, 0.75, 0.75]], "relaxed_in": "r²SCAN", "starting_structure": "a calculated one from the Alexandria database"}, "values": {"mean_charges_e": {"La": 1.23, "Y": 1.55, "Rh": -1.87, "Zn": -0.92}, "mean_basin_volumes_Å3": {"La": 22.1, "Y": 16.7, "Rh": 29.7, "Zn": 22.9}}, "ground_state": {"method": "r²SCAN", "program": "our DFT code", "energy_above_hull_meV_per_atom": 99, "magnetic_order": "none"}, "run_times": {"this_property": ["Our DFT code, r²SCAN single point with Bader charges (4 atoms, 13×13×13 k-mesh): 17 s on 4 vCPUs (Intel Xeon)."]}}